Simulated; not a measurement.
{"formula": "BaAgBr3", "space_group": "C2/m", "property": "Bader charges", "method": {"name": "r²SCAN+rVV10, with Bader's analysis of the density", "program": "our DFT code", "known_error": "In our tests on over 100 crystals, our DFT code's and VASP's mean charges of an element differed by 0.01 e in the median, and by about 0.3 e at most, in perchlorates, where our DFT code's match a calculation with all the electrons."}, "notes": ["A Bader charge is not an oxidation state: in a salt it's usually smaller, and in an alloy it also counts how the atoms share the space.", "Our own script averages the atoms' charges, and gives any maximum of the density on a bond between two like atoms of a non-metal or metalloid to those atoms.", "The remaining notes are on the crystal's structure and ground state.", "r²SCAN+rVV10 puts Cu's and Ag's filled d levels too high, so such a compound's gap is typically 1 to 2 eV too narrow, and can close."], "structure": {"cell": {"a": 14.095, "b": 9.887, "c": 4.719, "beta": 88.83}, "sites": [["Ag", "4g", 0, 0.2018, 0], ["Ba", "4i", 0.2601, 0, 0.2315], ["Br", "4i", 0.1047, 0, 0.7381], ["Br", "8j", 0.1444, 0.3076, 0.2699]], "relaxed_in": "r²SCAN+rVV10", "starting_structure": "a calculated one from the Alexandria database"}, "values": {"mean_charges_e": {"Ag": 0.49, "Ba": 1.57, "Br": -0.69}, "mean_basin_volumes_Å3": {"Ag": 24.1, "Ba": 27.3, "Br": 36.0}}, "ground_state": {"method": "r²SCAN+rVV10", "program": "our DFT code", "energy_above_hull_meV_per_atom": 59, "magnetic_order": "none"}, "notes_on_the_results": {"notes": ["The basins leave out 3% of the cell, where the density is under 0.001 electrons per bohr³."]}, "run_times": {"this_property": ["Our DFT code, r²SCAN+rVV10 single point with Bader charges (10 atoms, 120 k-points): 11 s on 16 vCPUs (Intel Xeon)."]}}